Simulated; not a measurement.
{"formula": "Fr2Cu3CoF12", "space_group": "C2/m", "property": "plasma frequency and Fermi velocity", "method": {"name": "r²SCAN+U (U = 2.3 eV on Co)", "program": "The DFT code and BoltzTraP2 26.3.1", "known_error": "In our tests on 28 metals, its plasma frequencies missed the measured ones by 13% in the median and were mostly too high, most of all in the magnets Fe and FeSn, at 1.7 and 2.6 times the measured."}, "notes": ["These figures depend on the U, and this method can leave a real Mott insulator metallic.", "These are the figures of the magnetic order that is given, and can change much with that order.", "The remaining notes are on the crystal's structure and ground state.", "Nearly all the compounds of Fr from which the hull is built are copies of like elements' compounds, so a missing competing phase is likelier than usual.", "r²SCAN+U can choose the wrong magnetic order, or give one to a crystal that really has none.", "With a U, an order of the d orbitals can distort a crystal far more than it really does."], "caution": "Some of these results are doubtful; see the notes after them.", "values": {"plasma_frequency_eV": null, "rms_fermi_velocity_1e5_m_per_s": null, "resistivity_times_mean_free_path_1e-16_ohm_m2": null, "spin_polarisation_of_current_percent": null}, "structure": {"cell": {"a": 12.412, "b": 7.353, "c": 7.345, "beta": 125.25}, "sites": [["Fr", "4i", 0.3806, 0, 0.6335], ["Cu", "2a", 0, 0, 0], ["Cu", "4e", 0.25, 0.25, 0], ["Co", "2c", 0, 0, 0.5], ["F", "4i", 0.0763, 0, 0.3476], ["F", "4i", 0.3172, 0, 0.056], ["F", "8j", 0.1231, 0.1954, 0.6915], ["F", "8j", 0.125, 0.1858, 0.0667]], "relaxed_in": "r²SCAN+U (U = 2.3 eV on Co)", "starting_structure": "a guess, made by putting other elements into another crystal's structure, with its cell estimated from like compounds, by learned potentials and a fit to DFT's volumes"}, "ground_state": {"method": "r²SCAN+U", "program": "dft", "energy_above_hull_meV_per_atom": 0, "magnetic_order": "ferrimagnetic"}, "notes_on_the_results": {"notes": ["The sums over the Fermi surface are at 300 K, without spin–orbit coupling. The plasma frequency is Drude's, unscreened. All electrons are taken to have one mean free path λ, which isn't calculated. Correlations that make electrons heavier are left out. The figures below failed a check, so they are only a guide, and aren't given as values.", "The plasma frequency is 1.26 eV along b, 0.15 along a and 0.03 normal to the ab plane, with a root mean square of 0.73. The root-mean-square velocity is 2.35 × 10⁵ m/s.", "The resistivity times λ is 82.1 × 10⁻¹⁶ Ω m² along b, 3900 along a and 53000 normal to the ab plane, with a harmonic mean of 241. A product of over 999 isn't given as a value, since it is only rough, and the k-mesh's noise can make it far too low.", "The mean plasma frequency is 0.73 eV for the majority spin and 0.00 eV for the minority spin, which add in squares. In these sums the two spins have 0.06 and 0.00 states per eV and atom. With one relaxation time, the current's spin polarisation is 100%, in favour of the majority spin.", "These figures aren't settled: between the two densest k-meshes that were used, the lowest, the middle and the highest plasma frequency differ by 0.00, 0.02 and 0.16 eV, and their root mean square by 13%.", "A plasma frequency under 0.2 eV may be mostly the k-mesh's noise.", "These figures fail our check of the slopes at some points, where the interpolated ones are about 13% too shallow.", "The remaining notes are on the crystal's structure and ground state.", "The crystal's relaxation began in space group R-3m with 18 atoms in the primitive cell, and didn't keep that symmetry.", "The crystal comes out as a metal with its U, which suits insulators: a U favours moments, and an order of charges or orbitals that would open a gap can be missed."]}, "run_times": {"this_property": ["r²SCAN+U single point with band energies, 36 runs (18 atoms, 392 k-points, spin-polarised): from 2.8 min (bands at 367 k-points) to 20 min (bands at 440 k-points) on 16 vCPUs, summing to 6.3 h.", "BoltzTraP2, band interpolation and Boltzmann transport, 4 runs (18 atoms, 6 bands): from 4 s (172 irreducible k-points) to 62 s (2,920 irreducible k-points) on 4 vCPUs (AMD EPYC), summing to 78 s.", "BoltzTraP2, band interpolation and Boltzmann transport (18 atoms, 6 bands, 8,792 irreducible k-points): 3.0 min on 32 vCPUs (Intel Xeon).", "Together these used 102 vCPU-hours."]}}